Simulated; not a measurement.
{"series": "F in place of O, in a stack of monoclinic ZrO₂(010) between TiN(001) electrodes with 5.5 more O per nm², by its depth", "what_changes": "its depth", "about": "These values are gathered from the members' own records, and the series may have further members that aren't given here. A pair of members is compared in the methods that have both. The methods disagree on it if two put it in opposite orders, each by more than any stated margin, and it's otherwise too close to tell if one is within that margin. Signs are counted likewise. A percentage is null where the mean size is within the margin. Agreement between methods doesn't show that they're right.", "quantities": [{"quantity": "the formation energy at the electrode's Fermi level, with atoms from their elements, in eV", "methods_and_checks": ["Plane-wave PAW DFT, with waves that fade out about a cutoff of 510 eV and end at 561, a shifted 2×2×1 k-mesh and 0.2 eV of Gaussian smearing, extrapolated to none. The meta-GGA r²SCAN relaxed all the atoms, and so did the screened hybrid HSE06 for a defect that was put over 3.5 Å into the oxide. The other values, with the meta-GGA LAK's and the GGA PBEsol's, are single points on r²SCAN's structures. Each functional's last run had a search for lower electronic states, and a free spin unless a note says otherwise. A hybrid gives the oxide the widest gap of these, and is the least suited to the metal. Against 10 measured barriers for electrons, in stacks with stoichiometric interfaces, HSE06 was 1.34 eV off on average (42% of their size), mostly too low. That failed our check, as it did no better between like cases than predicting no change. Against 8 measured barriers for electrons, in stacks with oxidised interfaces, HSE06 was 0.80 eV off on average (25% of their size), mostly too low. That failed our check, as it did no better between like cases than predicting no change. A defect's shift of the barrier had the measured sign in 9 of 9 cases in HSE06, as a median over sites, though 7 of those medians were under 0.1 eV. No formation energy or size of a shift was checked. The cell is neutral, so any charge on the defect comes from the electrodes, whose Fermi level sets it. Every value is for this cell's 9.2 × 10¹³ defects per cm², with no correction to a lone defect. Inside the oxide that density favours smaller charges, lowers a positive defect's levels and raises a negative one's. No value has vibrations or temperature."], "members": [{"member": "2.0 Å from the electrode's outer plane at interface 1, where O124 had two Zr and one Ti", "note": "The barrier's shift is this form's, and not the defect's in general. In r²SCAN another form is 0.03 eV higher, and at this cell's density shifts it by +0.18 eV instead of −0.11.", "HSE06": -0.8, "LAK": -0.87, "r²SCAN": -0.83, "PBEsol": -0.8}, {"member": "4.6 Å from the electrode's outer plane at interface 1, in the monoclinic ZrO₂, where O150 had three Zr", "note": "Its charge state is +1 in HSE06, LAK and r²SCAN.", "HSE06": -0.51, "LAK": -0.6, "r²SCAN": -0.58}, {"member": "7.3 Å from the electrode's outer plane at interface 1, in the monoclinic ZrO₂, where O173 had three Zr", "note": "Its charge state is +1 in HSE06, LAK and r²SCAN.", "HSE06": -0.29, "LAK": -0.42, "r²SCAN": -0.37}, {"member": "10.0 Å from the electrode's outer plane at interface 1, in the monoclinic ZrO₂, where O199 had three Zr", "note": "Its charge state is +1 in HSE06, LAK and r²SCAN.", "HSE06": -0.16, "LAK": -0.3, "r²SCAN": -0.24}], "agreement": {"margin": 0.05, "all methods": {"on_each_member's_sign": {"agree": 4, "disagree": 0}, "on_each_pair's_order": {"agree": 6, "disagree": 0}}, "LAK against HSE06": {"on_each_member's_sign": {"agree": 4, "disagree": 0}, "on_each_pair's_order": {"agree": 6, "disagree": 0}, "mean_difference": -0.107, "mean_absolute_difference_as_percent_of_the_mean_size": 24.4, "mean_absolute_difference_in_changes_between_members_as_percent_of_their_mean_size": 11.7}, "r²SCAN against HSE06": {"on_each_member's_sign": {"agree": 4, "disagree": 0}, "on_each_pair's_order": {"agree": 6, "disagree": 0}, "mean_difference": -0.065, "mean_absolute_difference_as_percent_of_the_mean_size": 14.8, "mean_absolute_difference_in_changes_between_members_as_percent_of_their_mean_size": 7.5}}}]}